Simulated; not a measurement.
{"formula": "FeTi2(PO4)3", "space_group": "R-3c", "property": "electric field gradients and quadrupole couplings", "method": {"name": "r²SCAN+U (U = 2.5 eV on Fe and 1.4 eV on Ti)", "program": "dft", "known_error": "In our tests on 74 crystals, none a known magnet or with a U, 83 quadrupole couplings lay typically 10% from the measured ones, but small ones can be far off, and in four salts with nearly degenerate d orbitals Fe's Mössbauer splittings were mostly 1.6 to 3 times too large."}, "notes": ["The gradients are for atoms at rest. Vzz is the tensor's principal value of largest size. A coupling is the size of eQVzz/h, for the isotope's tabulated quadrupole moment Q (Stone, IAEA, INDC(NDS)-0833, 2021). A site's number counts its element's sites in the structure's order.", "The gradients are those of the magnetic state, whose order, uneven filling of the orbitals or slight distortion can give a site a gradient or an asymmetry that the structure's symmetry forbids. Where it makes a site's atoms differ, the largest is given. An NQR line leaves out the hyperfine field of that order, which would split it.", "The remaining notes are on the crystal's structure and ground state.", "In our tests on oxides, the gap in r²SCAN with a U missed measured ones by 0.5 eV on average, and was about as often too wide as too narrow.", "r²SCAN+U can choose the wrong magnetic order, or give one to a crystal that really has none."], "caution": "The crystal's structure or ground state is in some doubt; see the notes after the results.", "values": {"sites": {"Fe": {"Vzz_1e21_V_per_m2": -25.0, "asymmetry": 0.0}, "Ti": {"Vzz_1e21_V_per_m2": -4.39, "asymmetry": 0.0, "Vzz_axis": "along c", "isotope": "49Ti", "quadrupole_coupling_size_MHz": 26.2, "highest_NQR_line_MHz": 5.62}, "P": {"Vzz_1e21_V_per_m2": 1.05, "asymmetry": 0.56}, "O1": {"Vzz_1e21_V_per_m2": 9.61, "asymmetry": 0.03, "isotope": "17O", "quadrupole_coupling_size_MHz": 5.95, "highest_NQR_line_MHz": 1.78}, "O2": {"Vzz_1e21_V_per_m2": 9.52, "asymmetry": 0.54, "isotope": "17O", "quadrupole_coupling_size_MHz": 5.9, "highest_NQR_line_MHz": 1.68}}}, "structure": {"cell": {"a": 8.633, "c": 20.573}, "sites": [["Fe", "6b", 0, 0, 0], ["Ti", "12c", 0, 0, 0.1433], ["P", "18e", 0.2938, 0, 0.25], ["O", "36f", 0.0071, 0.1965, 0.3107], ["O", "36f", 0.0184, 0.1852, 0.9241]], "relaxed_in": "r²SCAN+U (U = 2.5 eV on Fe and 1.4 eV on Ti)", "starting_structure": "a calculated one from the Materials Project"}, "ground_state": {"method": "r²SCAN+U", "program": "dft", "energy_above_hull_meV_per_atom": 12, "magnetic_order": "ferromagnetic", "kind_of_order_is_decided_in_this_method": false}, "notes_on_the_results": {"notes": ["The remaining notes are on the crystal's structure and ground state.", "The magnetic order is undecided, since the lowest states are too close to rank with confidence.", "The electrons with a U may settle in several states, and this is the lowest that a search found in this cell."]}, "run_times": {"this_property": ["r²SCAN+U single point with electric field gradients (36 atoms, 108 k-points, spin-polarised): 33 s on 16 vCPUs (AMD EPYC)."]}}